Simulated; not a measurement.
{"formula": "YNi2Sb", "space_group": "P6_3/mmc", "property": "Bader charges", "method": {"name": "r²SCAN, with Bader's analysis of the density", "program": "our DFT code", "known_error": "In our tests on over 100 crystals, our DFT code's and VASP's mean charges of an element differed by 0.01 e in the median, and by about 0.3 e at most, in perchlorates, where our DFT code's match a calculation with all the electrons."}, "notes": ["A Bader charge is not an oxidation state: in a salt it's usually smaller, and in an alloy it also counts how the atoms share the space.", "Our own script averages the atoms' charges, and gives any maximum of the density on a bond between two like atoms of a non-metal or metalloid to those atoms.", "Electrons between the atoms, as in an electride, count as an atom's unless the density has a maximum there.", "The values leave out spin–orbit coupling."], "caution": "The crystal's structure or ground state is in some doubt; see the notes after the results.", "values": {"mean_charges_e": {"Y": 1.69, "Ni": -0.63, "Sb": -0.43}, "mean_basin_volumes_Å3": {"Y": 14.7, "Ni": 15.8, "Sb": 23.6}}, "structure": {"cell": {"a": 4.272, "c": 8.833}, "sites": [["Y", "2c", "1/3", "2/3", 0.25], ["Ni", "4f", "1/3", "2/3", 0.5819], ["Sb", "2a", 0, 0, 0]], "relaxed_in": "r²SCAN", "starting_structure": "a calculated one from the Alexandria database"}, "ground_state": {"method": "r²SCAN", "program": "our DFT code", "energy_above_hull_meV_per_atom": 137, "magnetic_order": "ferromagnetic"}, "notes_on_the_results": {"notes": ["The remaining notes are on the crystal's structure and ground state.", "DFT often gives a metal weak moments that the real one lacks, so this one's may not be real."]}, "run_times": {"this_property": ["Our DFT code, r²SCAN single point with Bader charges (8 atoms, 864 k-points, spin-polarised): 92 s on 4 vCPUs (Intel Xeon)."]}}